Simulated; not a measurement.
{"formula": "RbCoC4O4", "space_group": "C2/c", "property": "electric field gradients and quadrupole couplings", "method": {"name": "r²SCAN", "program": "dft", "known_error": "In our tests on 74 crystals, 83 quadrupole couplings of various elements lay typically 10% from the measured ones, and within 25% four times in five, though small ones can be far off."}, "notes": ["The gradients are for atoms at rest. Vzz is the tensor's principal value of largest size. A coupling is the size of eQVzz/h, for the isotope's tabulated quadrupole moment Q (Stone, IAEA, INDC(NDS)-0833, 2021). A site's number counts its element's sites in the structure's order.", "The remaining notes are on the crystal's structure and ground state.", "The gap in r²SCAN is typically 20 to 30% too narrow, by our tests."], "caution": "Some of these results are doubtful; see the notes after them.", "values": {"sites": {"Rb": {"Vzz_1e21_V_per_m2": 3.5, "asymmetry": 0.63, "isotope": "87Rb", "quadrupole_coupling_size_MHz": 11.3, "highest_NQR_line_MHz": 6.01}, "Co": {"Vzz_1e21_V_per_m2": 0.84, "asymmetry": 0.56, "Vzz_axis": "at 64° to its shortest bond (to C)", "isotope": "59Co", "quadrupole_coupling_size_MHz": 8.49, "highest_NQR_line_MHz": 1.76}, "C1": {"Vzz_1e21_V_per_m2": -6.63, "asymmetry": 0.02}, "C2": {"Vzz_1e21_V_per_m2": -6.57, "asymmetry": 0.02}, "C3": {"Vzz_1e21_V_per_m2": -6.3, "asymmetry": 0.02}, "C4": {"Vzz_1e21_V_per_m2": -6.3, "asymmetry": 0.01}, "O1": {"Vzz_1e21_V_per_m2": -0.2, "asymmetry": 0.57, "isotope": "17O", "quadrupole_coupling_size_MHz": 0.127, "highest_NQR_line_MHz": 0.036}, "O2": {"Vzz_1e21_V_per_m2": 0.33, "asymmetry": 0.91, "isotope": "17O", "quadrupole_coupling_size_MHz": 0.207, "highest_NQR_line_MHz": 0.055}, "O3": {"Vzz_1e21_V_per_m2": 0.49, "asymmetry": 0.33, "isotope": "17O", "quadrupole_coupling_size_MHz": 0.301, "highest_NQR_line_MHz": 0.088}, "O4": {"Vzz_1e21_V_per_m2": 0.45, "asymmetry": 0.48, "isotope": "17O", "quadrupole_coupling_size_MHz": 0.278, "highest_NQR_line_MHz": 0.08}}}, "structure": {"cell": {"a": 22.287, "b": 5.852, "c": 14.389, "beta": 125.71}, "sites": [["Rb", "8f", 0.1721, 0.045, 0.0607], ["Co", "8f", 0.1243, 0.2909, 0.2626], ["C", "8f", 0.0393, 0.1674, 0.1566], ["C", "8f", 0.1081, 0.4573, 0.3465], ["C", "8f", 0.1518, 0.4851, 0.2033], ["C", "8f", 0.1863, 0.0722, 0.3421], ["O", "8f", 0.0176, 0.0887, 0.4122], ["O", "8f", 0.0969, 0.4276, 0.9001], ["O", "8f", 0.1711, 0.3782, 0.6672], ["O", "8f", 0.2261, 0.077, 0.8976]], "relaxed_in": "r²SCAN", "starting_structure": "a measured one from the Crystallography Open Database"}, "ground_state": {"method": "r²SCAN", "program": "dft", "energy_above_hull_meV_per_atom": 257, "magnetic_order": "none"}, "notes_on_the_results": {"notes": ["By Löwdin's projections, Co's d orbitals hold 7.77 electrons, and dxy + dx²−y² − (dxz + dyz)/2 − dz² is −0.02, with z along the axis of Vzz. These counts move charge from anions to cations, so they compare only between sites with like neighbours, and to about 0.03 electron. A positive imbalance makes Vzz more positive, but uneven p orbitals, which aren't counted, often outweigh it.", "Where the asymmetry is near 1, Vzz's sign and axis say little."]}, "run_times": {"this_property": ["r²SCAN single point with electric field gradients (40 atoms, 60 k-points): 23 s on 16 vCPUs (AMD EPYC).", "r²SCAN single point (40 atoms, 60 k-points): 32 s on 16 vCPUs (AMD EPYC).", "Together these used 15 vCPU-minutes."]}}